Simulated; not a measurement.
{"formula": "Co2IrGa3", "space_group": "P4/mmm", "property": "plasma frequency and Fermi velocity", "method": {"name": "r²SCAN", "program": "The DFT code and BoltzTraP2 26.3.1", "known_error": "In our tests on 28 metals, its plasma frequencies missed the measured ones by 13% in the median and were mostly too high, most of all in the magnets Fe and FeSn, at 1.7 and 2.6 times the measured."}, "notes": ["BoltzTraP2 interpolated the bands from 266 irreducible k-points. The sums over the Fermi surface are at 300 K, without spin–orbit coupling. The plasma frequency is Drude's, unscreened. All electrons are taken to have one mean free path λ, which isn't calculated. Correlations that make electrons heavier are left out.", "These are the figures of the magnetic order that is given, and can change much with that order.", "The remaining notes are on the crystal's structure and ground state.", "r²SCAN puts the magnetic metals Cr, Fe and Co too low in energy beside many of their compounds, so one that has been made can seem unstable, most of all where that element is among its competing phases.", "r²SCAN can give a metal moments that are too large, or that the real one lacks, and can choose the wrong order."], "values": {"plasma_frequency_eV": 4.51, "rms_fermi_velocity_1e5_m_per_s": 6.32, "resistivity_times_mean_free_path_1e-16_ohm_m2": 16.0, "lowest_plasma_frequency_eV": 3.34, "highest_plasma_frequency_eV": 4.99, "resistivity_times_mean_free_path_along_best_axis_1e-16_ohm_m2": 12.7, "resistivity_times_mean_free_path_along_worst_axis_1e-16_ohm_m2": 33.2}, "structure": {"cell": {"a": 2.944, "c": 8.591}, "sites": [["Co", "2g", 0, 0, 0.3399], ["Ir", "1a", 0, 0, 0], ["Ga", "1d", 0.5, 0.5, 0.5], ["Ga", "2h", 0.5, 0.5, 0.1827]], "relaxed_in": "r²SCAN", "starting_structure": "a calculated one from the Alexandria database"}, "ground_state": {"method": "r²SCAN", "program": "dft", "energy_above_hull_meV_per_atom": 40, "magnetic_order": "antiferromagnetic"}, "notes_on_the_results": {"notes": ["The plasma frequency is 4.99 eV in the ab plane and 3.34 along c, with a root mean square of 4.51. On their own k-mesh, these sums have 0.24 states per eV and atom at the Fermi level.", "The resistivity times λ is 12.7 × 10⁻¹⁶ Ω m² in the ab plane and 33.2 along c, with a harmonic mean of 16.0."]}, "run_times": {"this_property": ["r²SCAN single point with band energies (6 atoms, 1,152 k-points, bands at 105 k-points, spin-polarised): 31 s on 4 vCPUs (AMD EPYC).", "r²SCAN single point with band energies, 2 runs (6 atoms, 1,152 k-points, spin-polarised): 18 s (bands at 266 k-points) and 22 s (bands at 320 k-points) on 16 vCPUs (AMD EPYC).", "BoltzTraP2, band interpolation and Boltzmann transport, 2 runs (6 atoms, 10 bands): 12 s (105 irreducible k-points) and 13 s (266 irreducible k-points) on 4 vCPUs (AMD EPYC).", "Together these used 14 vCPU-minutes."]}}